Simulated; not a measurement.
{"formula": "GdPd", "space_group": "Cmcm", "property": "a structure, formation energy and energy above competing phases from up to four learned potentials", "method": {"name": "a look by learned potentials, starting from the crystal as relaxed in r²SCAN", "program": "UPET 0.3.1; MACE 0.3.16; ASE 3.30", "run_in": "the learned potential PET-OMATPES", "as_run": ["Learned potentials relaxed the crystal again, with its symmetry kept, so the structure and all values here come from their relaxations and not from DFT's. They give no moments and no gap. This is PET-OMATPES's structure."], "in_general": "Up to four learned potentials, and not DFT, relax the crystal, its elements and its likeliest competing phases: PET-MAD 1.6 and PET-OMATPES, which learned r²SCAN, and PET-OMat and MACE-MPA-0, which learned PBE. The first that suits it gives the values. None has dispersion or tells magnetic orders apart. For nine in ten dense, nonmagnetic crystals, volume was within 1% of r²SCAN's, and energy above competing phases within 25 meV per atom. ASE relaxes each structure, and our own scripts compare their energies. A gas is taken as a solid, with a fixed correction to r²SCAN's gas in the potentials that learned that functional."}, "notes": ["potential | learned from | space group | volume (Å³ per atom) | formation energy (eV per atom) | height above the lowest mixture (meV per atom) | height above the formula's lowest other listed structure (meV per atom)", "PET-MAD is left out, since it didn't learn Gd soundly.", "Fixed settings of the potentials' relaxations of a crystal and its competing phases, unless a run says otherwise: BFGS moves the atoms and the cell together, in steps of up to 0.15 Å, until the forces are under 0.003 eV/Å or ten energies in a row lie within 0.04 meV per atom. It stops after 300 steps, or fewer in a cell of over 20 atoms, and has then settled only if its energy moved by under 2 meV per atom in the last fifth of those steps."], "values": {"volume_in_a_learned_potential_at_its_own_relaxed_structure_in_Å³_per_atom": 22.85, "formation_energy_in_a_learned_potential_at_its_own_relaxed_structures_in_eV_per_atom": -0.877, "energy_above_competing_phases_in_a_learned_potential_at_its_own_relaxed_structures_in_meV_per_atom": -64}, "structure": {"cell": {"a": 3.781, "b": 10.667, "c": 4.533}, "sites": [["Gd", "4c", 0, 0.1375, 0.25], ["Pd", "4c", 0, 0.4145, 0.25]], "relaxed_in": "r²SCAN", "starting_structure": "a measured one from the Crystallography Open Database"}, "notes_on_the_results": {"notes": ["Learned potentials relaxed the crystal again, with its symmetry kept, so the structure and all values here come from their relaxations and not from DFT's. They give no moments and no gap. This is PET-OMATPES's structure.", "Relaxed GdPd: space group Cmcm, 4 atoms in the primitive cell, 22.85 Å³ per atom, 9.58 g/cm³", "{\"group\": \"Cmcm\", \"cell\": {\"a\": 3.774, \"b\": 10.689, \"c\": 4.531}, \"sites\": [[\"Gd\", \"4c\", 0, 0.1374, 0.25], [\"Pd\", \"4c\", 0, 0.4138, 0.25]]}", "Neighbours: Gd has 7 Pd (1 at 2.95, 4 at 3.00 and 2 at 3.05 Å) and 8 Gd (2 at 3.71, 2 at 3.77 and 4 at 3.81 Å). Pd has 2 Pd at 2.92 Å and 7 Gd (1 at 2.95, 4 at 3.00 and 2 at 3.05 Å).", "PET-OMATPES | r²SCAN | Cmcm | 22.85 | −0.877 | −64 | 3", "PET-OMat | PBE | Cmcm | 23.44 | −0.879 | −66 | −2", "MACE-MPA-0 | PBE | Cmcm | 23.47 | −0.883 | −69 | −3", "Each potential's energies are on its own scale. It relaxed the elements too, and the listed phases that were likeliest to compete: 5 compounds of other formulas and 2 other structures of this formula. In PET-OMATPES the energy above these competing phases is −64 meV per atom, which is the height above the mixture. The crystal lies within 5 meV per atom of the lowest other listed structure in that potential, which counts as a tie.", "In PET-OMATPES, the lowest mixture is 58% Gd₃Pd₄ (structure by analogy, space group R-3) and 42% Gd₃Pd₂ (structure by analogy, space group C2/m), by atoms. In PET-OMat and MACE-MPA-0, it is 58% Gd₃Pd₄ (structure by analogy, space group R-3) and 42% Gd₃Pd₂ (structure by analogy, space group R-3), by atoms. In each potential, the formula's lowest other listed structure is GdPd (structure by analogy, space group Pnma).", "Relaxing the crystal took 12 steps in PET-OMATPES (from PET-OMat's result), 12 steps in PET-OMat and 14 steps in MACE-MPA-0."]}, "run_times": {"this_calculation": ["The learned potentials MACE-MPA-0, PET-OMat and PET-OMATPES, relaxation in each, 11 runs: from 15 s (4 atoms) to 31 s (10 atoms) on 4 vCPUs (AMD EPYC), summing to 4.4 min.", "The learned potentials MACE-MPA-0, PET-MAD, PET-OMat and PET-OMATPES, relaxation in each (1 atom): 24 s on 4 vCPUs (AMD EPYC).", "Together these used 19 vCPU-minutes."]}}